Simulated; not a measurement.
{"material": "Zr₂Si on CdSe(0001)", "family": "metallic compounds on III–V and II–VI semiconductors", "design": {"semiconductor": "CdSe", "face": "(0001)", "contact": "Zr2Si"}, "name": "Zr₂Si on CdSe(0001)", "semiconductor": "CdSe", "semiconductor_face": "(0001)", "contact": "Zr2Si", "contact_structure": "relaxed from COD 2310931", "contact_space_group": "I4/mcm", "spin": "none, so any magnetic order is left out", "terminating_element": null, "segregated_element": null, "method": "Periodic cells of alternating semiconductor and contact, each with two interfaces and its own orientation of the contact, which takes the strain. The learned potential PET-MAD chose each cell's endings and arrangement. Our DFT code then relaxed all but the semiconductor's middle in r²SCAN (PAW, 480 eV). A barrier joins r²SCAN's Fermi level to the bulk's HSE06 band edges through the electrostatic potential in that middle, with spin–orbit coupling in the valence edge. It is the named face's, and the interface energy is the mean of that face's and the opposite one's. The interface energy is against the bulk semiconductor and the strained contact, whose strain energy is the learned potential's, at the chemical potentials given, which are in the middle of any range that is left free, and against the pure element for any added atoms. That with no reservoir has each cell at the potentials that favour it least, of those that the two crystals allow. A relaxation has settled once its forces are under 0.12 eV/Å and the next step promises under 0.03 eV, or once they are under 0.35 eV/Å and two steps have gained under 0.03 eV.", "check_against_measurements": {"summary": "This method failed its comparison with measurements on such contacts. Against 47 published barriers of cleanly laid contacts on III–V crystals, nearly all pure metals and two on an antimony-covered face, it was 0.30 eV off (root mean square), and 0.19 eV too low on average. The difference between two contacts on one crystal was 0.22 eV off, which is worse than the 0.17 eV of predicting none, though the difference between two semiconductors under one metal did beat that. These compounds, the ordered alloys and interface energies are unchecked. So these values are this method's, and aren't known to be a real contact's.", "properties": {}}, "notes": ["on this polar face the barrier is rough, as the potential's slope in the semiconductor's middle is followed in a straight line to the face", "every interface is clean and at 0 K; the search lets the outer 3 to 4 Å of each crystal mix, which for a reactive metal can take up most or all of the contact, as that may be only 11 Å thick", "the search is short and can miss the lowest arrangement, and the barriers have no image lowering or band bending", "the k-mesh is shifted to leave out the zone's centre, so states at a band's very edge aren't sampled; a negative barrier means that the Fermi level lies in the band, and its size is rough", "VASP supplied the band edges' small steps from the k-mesh to the true extrema, and the spin–orbit shift", "the search could add or remove outer atoms, so the element that meets the contact needn't be the one that usually ends this face", "the comparison with measurements above has no II–VI crystal; in a separate one, electron barriers on ZnS, ZnTe and CdTe were nearly 0.4 eV too low"], "caution": "Some of these results are doubtful; see the notes after them.", "electron_barrier_eV": -0.51, "hole_barrier_eV": 1.93, "hse06_band_gap_eV": 1.41, "interface_energy_J_per_m2": -0.2, "interface_energy_with_no_reservoir_J_per_m2": 0.76, "values_are": "means over the cells", "cells_without_a_result": 0, "barrier_standard_error_eV": 0.14, "barrier_standard_error_is": "from the 0.14 eV by which such a contact's cells usually scatter", "chemical_potentials_against_the_elements_eV": {"Cd": -0.76, "Se": -0.76, "Zr": -0.63, "Si": -1.25}, "cells": [{"contact_face": "(211)", "contact_strains_percent": [6.8, 2.1], "area_angstrom2": 98.1, "formula": "Cd41Se49Si16Zr41", "electron_barrier_eV": -0.51, "hole_barrier_eV": 1.93, "interface_energy_J_per_m2": -0.2, "rough_electron_barrier_at_the_opposite_face_eV": -0.29, "depth_of_the_deepest_atom_whose_bonding_differs_from_the_bulks_angstrom": 4.0, "k_mesh": [4, 2, 1], "largest_force_eV_per_angstrom": 0.102, "relaxation_settled": true, "thickest_mixed_layer_angstrom": 2.0, "contact_atoms": 57, "contact_atoms_over_3.6_angstrom_from_the_semiconductors": 32, "structure_from_the_learned_potential": {"lattice_angstrom": [[-4.346, -7.528, 0.0], [8.692, -7.528, 0.0], [-3.102, -1.928, 38.263]], "species": ["Zr", "Zr", "Zr", "Zr", "Zr", "Zr", "Si", "Si", "Si", "Si", "Zr", "Zr", "Zr", "Zr", "Zr", "Zr", "Zr", "Zr", "Se", "Se", "Se", "Se", "Se", "Cd", "Se", "Cd", "Zr", "Cd", "Cd", "Cd", "Se", "Se", "Se", "Se", "Se", "Se", "Cd", "Cd", "Cd", "Cd", "Cd", "Cd", "Se", "Se", "Se", "Se", "Se", "Se", "Cd", "Cd", "Cd", "Cd", "Cd", "Cd", "Se", "Se", "Se", "Se", "Se", "Se", "Cd", "Cd", "Cd", "Cd", "Cd", "Cd", "Se", "Se", "Se", "Se", "Se", "Se", "Cd", "Cd", "Cd", "Cd", "Cd", "Cd", "Se", "Se", "Se", "Se", "Se", "Se", "Cd", "Cd", "Cd", "Cd", "Cd", "Cd", "Se", "Se", "Se", "Se", "Se", "Se", "Cd", "Cd", "Cd", "Cd", "Cd", "Cd", "Se", "Se", "Se", "Se", "Se", "Se", "Se", "Zr", "Zr", "Zr", "Zr", "Zr", "Zr", "Zr", "Zr", "Si", "Si", "Si", "Si", "Zr", "Zr", "Zr", "Zr", "Zr", "Zr", "Zr", "Zr", "Si", "Si", "Si", "Si", "Zr", "Zr", "Zr", "Zr", "Zr", "Zr", "Zr", "Zr", "Si", "Si", "Si", "Si", "Zr", "Zr"], "cartesian_positions_angstrom": [[1.647, -8.119, -17.001], [5.967, -11.887, -16.962], [0.216, -3.116, -16.902], [4.554, -6.856, -16.88], [3.808, -3.208, -16.605], [8.117, -7.016, -16.506], [-0.222, -5.947, -16.394], [4.114, -9.686, -16.324], [-2.423, -6.53, -15.233], [1.909, -10.227, -15.199], [2.127, -5.36, -14.848], [6.405, -9.107, -14.727], [1.203, -1.648, -14.481], [5.539, -5.356, -14.46], [-0.058, -8.013, -14.391], [4.23, -11.727, -14.323], [-0.999, -4.498, -14.162], [3.346, -8.197, -14.076], [3.436, -3.163, -13.869], [7.725, -6.806, -13.689], [0.628, -5.88, -12.668], [-0.68, -2.388, -12.511], [4.699, -9.794, -12.452], [-2.365, -6.918, -12.472], [4.034, -6.197, -12.408], [1.96, -10.946, -12.251], [6.134, -7.755, -11.692], [1.048, -8.338, -11.507], [6.191, -11.96, -11.437], [2.022, -2.018, -11.472], [2.197, -3.684, -9.446], [8.484, -7.53, -9.68], [4.501, -7.551, -9.357], [2.178, -11.274, -9.498], [0.049, -7.573, -9.157], [6.446, -11.406, -8.952], [4.416, -4.992, -8.44], [-2.274, -8.746, -8.373], [4.145, -12.711, -8.387], [2.307, -8.866, -8.369], [0.096, -5.014, -8.422], [6.586, -8.828, -8.337], [4.346, -5.018, -5.757], [-2.173, -8.782, -5.757], [4.346, -12.546, -5.757], [2.173, -8.782, -5.757], [0.0, -5.018, -5.757], [6.519, -8.782, -5.757], [2.173, -11.292, -4.877], [0.0, -7.528, -4.877], [-2.173, -3.764, -4.877], [4.346, -7.528, -4.877], [2.173, -3.764, -4.877], [0.0, 0.0, -4.877], [2.173, -11.292, -2.212], [0.0, -7.528, -2.212], [-2.173, -3.764, -2.212], [4.346, -7.528, -2.212], [2.173, -3.764, -2.212], [0.0, 0.0, -2.212], [4.346, -5.018, -1.332], [-2.173, -8.782, -1.332], [4.346, -12.546, -1.332], [2.173, -8.782, -1.332], [0.0, -5.018, -1.332], [6.519, -8.782, -1.332], [4.346, -5.018, 1.332], [-2.173, -8.782, 1.332], [4.346, -12.546, 1.332], [2.173, -8.782, 1.332], [0.0, -5.018, 1.332], [6.519, -8.782, 1.332], [2.173, -11.292, 2.212], [0.0, -7.528, 2.212], [-2.173, -3.764, 2.212], [4.346, -7.528, 2.212], [2.173, -3.764, 2.212], [0.0, 0.0, 2.212], [2.173, -11.292, 4.877], [0.0, -7.528, 4.877], [-2.173, -3.764, 4.877], [4.346, -7.528, 4.877], [2.173, -3.764, 4.877], [0.0, 0.0, 4.877], [4.346, -5.018, 5.757], [-2.173, -8.782, 5.757], [4.346, -12.546, 5.757], [2.173, -8.782, 5.757], [0.0, -5.018, 5.757], [6.519, -8.782, 5.757], [4.272, -4.998, 8.44], [-2.042, -8.678, 8.414], [4.329, -12.618, 8.442], [2.098, -8.89, 8.429], [-0.032, -4.884, 8.498], [6.518, -8.808, 8.454], [4.275, -7.559, 8.792], [-4.29, -7.599, 9.209], [2.159, -11.404, 9.291], [2.126, -3.623, 9.309], [6.411, -11.287, 9.381], [0.062, -7.372, 9.384], [0.031, -0.778, 11.818], [1.035, -7.548, 11.827], [2.88, -3.398, 11.834], [2.297, -11.678, 11.971], [5.738, -11.296, 12.03], [4.717, -7.603, 13.011], [0.133, -4.049, 13.182], [0.489, -10.087, 13.313], [4.7, -13.731, 13.331], [2.484, -5.517, 13.619], [6.905, -9.248, 13.657], [3.84, -10.252, 13.718], [-0.56, -6.653, 13.741], [1.66, -1.793, 13.939], [6.012, -5.521, 14.181], [-2.467, -4.363, 14.592], [1.911, -8.181, 14.592], [-0.381, -8.743, 15.571], [3.985, -12.402, 15.629], [4.326, -7.622, 15.845], [-0.032, -3.874, 15.856], [3.573, -4.05, 16.097], [7.893, -7.733, 16.126], [-2.254, -6.52, 16.251], [2.091, -10.286, 16.323], [1.245, -6.567, 16.634], [5.617, -10.273, 16.629], [1.653, -1.798, 16.78], [5.982, -5.551, 16.903], [-0.677, -2.317, 18.096], [3.664, -6.105, 18.119], [-0.333, -8.805, 18.387], [4.018, -12.548, 18.419], [-1.125, -5.138, 18.743], [3.219, -8.912, 18.775], [1.782, -3.881, 18.761], [6.124, -7.653, 18.81], [-3.354, -7.763, 19.09], [0.983, -11.523, 19.152], [5.668, -10.45, 19.434], [1.333, -6.697, 19.412], [3.354, -11.012, 20.726], [-0.985, -7.245, 20.66], [-0.616, -2.481, 20.872], [3.729, -6.23, 20.914]]}, "structure_relaxed_in_r2scan": {"lattice_angstrom": [[-4.346, -7.528, 0.0], [8.692, -7.528, 0.0], [-3.079, -1.93, 38.286]], "species": ["Zr", "Zr", "Zr", "Zr", "Zr", "Zr", "Si", "Si", "Si", "Si", "Zr", "Zr", "Zr", "Zr", "Zr", "Zr", "Zr", "Zr", "Se", "Se", "Se", "Se", "Se", "Cd", "Se", "Cd", "Zr", "Cd", "Cd", "Cd", "Se", "Se", "Se", "Se", "Se", "Se", "Cd", "Cd", "Cd", "Cd", "Cd", "Cd", "Se", "Se", "Se", "Se", "Se", "Se", "Cd", "Cd", "Cd", "Cd", "Cd", "Cd", "Se", "Se", "Se", "Se", "Se", "Se", "Cd", "Cd", "Cd", "Cd", "Cd", "Cd", "Se", "Se", "Se", "Se", "Se", "Se", "Cd", "Cd", "Cd", "Cd", "Cd", "Cd", "Se", "Se", "Se", "Se", "Se", "Se", "Cd", "Cd", "Cd", "Cd", "Cd", "Cd", "Se", "Se", "Se", "Se", "Se", "Se", "Cd", "Cd", "Cd", "Cd", "Cd", "Cd", "Se", "Se", "Se", "Se", "Se", "Se", "Se", "Zr", "Zr", "Zr", "Zr", "Zr", "Zr", "Zr", "Zr", "Si", "Si", "Si", "Si", "Zr", "Zr", "Zr", "Zr", "Zr", "Zr", "Zr", "Zr", "Si", "Si", "Si", "Si", "Zr", "Zr", "Zr", "Zr", "Zr", "Zr", "Zr", "Zr", "Si", "Si", "Si", "Si", "Zr", "Zr"], "cartesian_positions_angstrom": [[1.638, -8.124, -17.036], [5.939, -11.868, -16.976], [0.23, -3.109, -16.923], [4.548, -6.84, -16.903], [3.77, -3.212, -16.604], [8.108, -7.005, -16.545], [-0.232, -5.95, -16.413], [4.075, -9.687, -16.377], [-2.412, -6.528, -15.277], [1.904, -10.224, -15.232], [2.109, -5.403, -14.854], [6.372, -9.143, -14.759], [1.225, -1.674, -14.508], [5.546, -5.376, -14.507], [-0.047, -7.994, -14.406], [4.204, -11.722, -14.349], [-0.983, -4.471, -14.215], [3.362, -8.188, -14.17], [3.44, -3.166, -13.862], [7.725, -6.868, -13.763], [0.543, -5.895, -12.637], [-0.691, -2.395, -12.525], [4.672, -9.783, -12.482], [-2.373, -6.884, -12.555], [3.961, -6.18, -12.475], [1.977, -11.023, -12.223], [6.055, -7.687, -11.822], [1.072, -8.393, -11.525], [6.179, -11.942, -11.465], [2.012, -1.962, -11.499], [2.209, -3.67, -9.429], [8.54, -7.549, -9.638], [4.499, -7.548, -9.366], [2.2, -11.289, -9.412], [0.054, -7.575, -9.137], [6.463, -11.391, -8.954], [4.41, -5.003, -8.467], [-2.273, -8.724, -8.387], [4.189, -12.724, -8.403], [2.319, -8.842, -8.396], [0.107, -5.015, -8.459], [6.588, -8.807, -8.361], [4.346, -5.018, -5.757], [-2.173, -8.782, -5.757], [4.346, -12.546, -5.757], [2.173, -8.782, -5.757], [0.0, -5.018, -5.757], [6.519, -8.782, -5.757], [2.173, -11.292, -4.877], [0.0, -7.528, -4.877], [-2.173, -3.764, -4.877], [4.346, -7.528, -4.877], [2.173, -3.764, -4.877], [0.0, 0.0, -4.877], [2.173, -11.292, -2.212], [0.0, -7.528, -2.212], [-2.173, -3.764, -2.212], [4.346, -7.528, -2.212], [2.173, -3.764, -2.212], [0.0, 0.0, -2.212], [4.346, -5.018, -1.332], [-2.173, -8.782, -1.332], [4.346, -12.546, -1.332], [2.173, -8.782, -1.332], [0.0, -5.018, -1.332], [6.519, -8.782, -1.332], [4.346, -5.018, 1.332], [-2.173, -8.782, 1.332], [4.346, -12.546, 1.332], [2.173, -8.782, 1.332], [0.0, -5.018, 1.332], [6.519, -8.782, 1.332], [2.173, -11.292, 2.212], [0.0, -7.528, 2.212], [-2.173, -3.764, 2.212], [4.346, -7.528, 2.212], [2.173, -3.764, 2.212], [0.0, 0.0, 2.212], [2.173, -11.292, 4.877], [0.0, -7.528, 4.877], [-2.173, -3.764, 4.877], [4.346, -7.528, 4.877], [2.173, -3.764, 4.877], [0.0, 0.0, 4.877], [4.346, -5.018, 5.757], [-2.173, -8.782, 5.757], [4.346, -12.546, 5.757], [2.173, -8.782, 5.757], [0.0, -5.018, 5.757], [6.519, -8.782, 5.757], [4.269, -5.004, 8.424], [-2.098, -8.692, 8.385], [4.312, -12.602, 8.417], [2.074, -8.873, 8.403], [-0.055, -4.891, 8.465], [6.485, -8.825, 8.443], [4.252, -7.559, 8.812], [-4.331, -7.578, 9.235], [2.147, -11.375, 9.315], [2.105, -3.641, 9.314], [6.409, -11.309, 9.417], [-0.024, -7.386, 9.399], [-0.026, -0.786, 11.794], [1.012, -7.632, 11.781], [2.884, -3.4, 11.808], [2.237, -11.636, 11.965], [5.727, -11.41, 12.085], [4.682, -7.599, 13.024], [0.144, -4.017, 13.188], [0.442, -10.094, 13.341], [4.698, -13.818, 13.383], [2.47, -5.437, 13.679], [6.871, -9.199, 13.672], [3.817, -10.274, 13.743], [-0.487, -6.676, 13.718], [1.657, -1.735, 13.975], [6.003, -5.52, 14.185], [-2.454, -4.353, 14.619], [1.957, -8.188, 14.566], [-0.357, -8.728, 15.6], [3.984, -12.412, 15.631], [4.336, -7.632, 15.875], [0.037, -3.868, 15.85], [3.566, -4.04, 16.125], [7.906, -7.753, 16.123], [-2.221, -6.532, 16.234], [2.132, -10.269, 16.315], [1.301, -6.565, 16.626], [5.645, -10.274, 16.64], [1.679, -1.791, 16.797], [5.996, -5.557, 16.9], [-0.658, -2.335, 18.106], [3.687, -6.106, 18.137], [-0.324, -8.821, 18.404], [4.016, -12.565, 18.436], [-1.116, -5.143, 18.726], [3.234, -8.909, 18.773], [1.802, -3.886, 18.787], [6.156, -7.651, 18.82], [-3.331, -7.751, 19.102], [1.009, -11.503, 19.146], [5.674, -10.445, 19.428], [1.339, -6.688, 19.402], [3.376, -11.01, 20.721], [-0.97, -7.243, 20.672], [-0.6, -2.499, 20.866], [3.727, -6.236, 20.921]]}}], "notes_on_the_results": {"notes": ["in cell 1 the two interfaces together are rich in the semiconductor's anions, as the search could choose among a face's endings and add atoms; a real contact with fewer to draw on could have another barrier", "at electron barriers under 0.16 eV the Fermi level is inside r²SCAN's own conduction band, whose electrons may hold the barrier up", "in its cell the two crystals have mixed, so the interface isn't abrupt: the barrier there is that of the mixed layer found, and not of the contact's own crystal and face, and the interface energy includes the heat of that reaction, as far as this thin cell and short search let it go", "the search could add or remove atoms at the chemical potentials given, as if from a reservoir, and the interface energy includes what that gained; had the two crystals been their only source, with pure elements left over, the same cells would give 0.76 J/m², or less if those elements reacted in turn", "the calculated gap is 0.2 to 0.4 eV narrower than the measured one"]}, "run_times": ["structure search with the learned potential PET-MAD, 2 runs (147 to 173 atoms): 730 to 1,064 s each on 16 vCPUs (AMD EPYC).", "r²SCAN relaxation in our DFT code (147 atoms): 282 s on 16 vCPUs (AMD EPYC).", "r²SCAN single point in our DFT code (147 atoms): 713 s on 16 vCPUs (AMD EPYC)."]}